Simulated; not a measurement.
{"formula": "Mn3Fe4V6O24", "space_group": "P-1", "property": "relaxed structure and formation energy", "method": {"name": "r²SCAN+U (U = 1.7 eV on Mn, 2.5 eV on Fe and 1 eV on V)", "program": "dft", "known_error": "On oxides and halides with a U in our tests, it missed measured formation enthalpies by 0.03 eV per atom and volumes by 1% on average. Its competing phases and elements may have used any of our builds. Put on one zero, their energies agreed within 0.13 meV per atom in nine of ten, but about one magnetic run in fifty ended in another state."}, "notes": ["A learned potential took the relaxation's first steps, and DFT finished it. No distortion of lower symmetry was looked for, except any that an order of spins or orbitals brings, so the crystal may be unstable against one.", "The hull is built from a list of measured and predicted phases of these elements, in the same method. Most of those were relaxed by a learned potential and then loosely by DFT, which in a few left the potential's cell as it was.", "The energies of the metals with a U, and of O₂, F₂ and Cl₂, each have a shift that is fitted to measured formation enthalpies.", "A label such as Mn1 counts that element's sites, in the structure's order.", "The formation energy is relative to Mn's fitted energy, Fe's fitted energy, V's fitted energy and O₂'s fitted energy.", "Our list of phases has no other structure of this formula, so none was compared.", "Its gap is called direct or indirect in the zone of the magnetic cell, which is twice as large as the crystal's primitive cell and folds its bands.", "In our tests on oxides, the gap in r²SCAN with a U missed measured ones by 0.5 eV on average, and was about as often too wide as too narrow.", "r²SCAN+U can choose the wrong magnetic order, or give one to a crystal that really has none."], "values": {"formation_energy_eV_per_atom": -2.165, "energy_above_hull_meV_per_atom": 0, "band_gap_eV": 1.44, "gap_is_direct": true, "least_direct_gap_eV": 1.44, "density_g_per_cm3": 3.8, "volume_Å3_per_atom": 12.72, "magnetic_order": "antiferromagnetic", "kind_of_order_is_decided_in_this_method": true, "net_moment_μB_per_formula_unit": 0.0, "dimensions_of_bonding": 3, "is_polar": false, "nearest_neighbours_Å": {"V–O": 1.64, "Fe–O": 1.89, "Mn–O": 2.06}, "neighbours": {"Mn1": "6 O (2 at 2.08, 2 at 2.18 and 2 at 2.38 Å) [MnO₆ octahedron, uneven bonds, angles 82 to 98°]", "Mn2": "5 O at 2.06 to 2.14 Å [distorted MnO₅ trigonal bipyramid]", "Fe1 and Fe2": "6 O at 1.89 to 2.11 Å [FeO₆ octahedron, uneven bonds, angles 76 to 103°]", "V1, V2 and V3": "4 O at 1.64 to 1.76 Å [VO₄ tetrahedron]", "O1, O3, O6, O10 and O12": "1 V at 1.72 to 1.76 Å, 1 Fe at 2.00 to 2.09 Å and 1 Mn at 2.08 to 2.18 Å", "O2 and O9": "1 V at 1.75 to 1.76 Å and 2 Fe at 2.00 to 2.11 Å", "O4": "1 V at 1.64 Å and 1 Mn at 2.08 Å (V–O–Mn 151°)", "O5, O7 and O11": "1 V at 1.66 to 1.69 Å and 1 Fe at 1.89 to 1.97 Å (V–O–Fe 152 to 155°)", "O8": "1 V at 1.72 Å and 2 Mn at 2.06 and 2.38 Å"}, "shortest_distances_of_other_pairs_Å": {"Fe–Fe": 3.15, "Mn–Fe": 3.22, "Mn–V": 3.25, "Fe–V": 3.26, "V–V": 3.74, "Mn–Mn": 3.9}, "lowest_mixture_of_other_formulas": [{"formula": "MnV2O6", "space_group": "C2/m", "share_of_atoms": 0.73, "formation_energy_eV_per_atom": -2.333, "structure_is_from": "the Materials Project"}, {"formula": "Fe2O3", "space_group": "R-3c", "share_of_atoms": 0.27, "formation_energy_eV_per_atom": -1.703, "structure_is_from": "the Materials Project"}], "energy_above_that_mixture_meV_per_atom": -3}, "structure": {"cell": {"a": 6.695, "b": 8.166, "c": 9.799, "alpha": 105.54, "beta": 106.14, "gamma": 102.47}, "sites": [["Mn", "1a", 0, 0, 0], ["Mn", "2i", 0.2856, 0.8049, 0.2942], ["Fe", "2i", 0.0461, 0.7102, 0.519], ["Fe", "2i", 0.3793, 0.455, 0.1083], ["V", "2i", 0.1026, 0.592, 0.8332], ["V", "2i", 0.2206, 0.1558, 0.7708], ["V", "2i", 0.3966, 0.2337, 0.3694], ["O", "2i", 0.0119, 0.2116, 0.6606], ["O", "2i", 0.0699, 0.5509, 0.6428], ["O", "2i", 0.1303, 0.5319, 0.1523], ["O", "2i", 0.13, 0.8023, 0.9161], ["O", "2i", 0.1824, 0.9395, 0.6906], ["O", "2i", 0.2168, 0.2038, 0.9558], ["O", "2i", 0.2366, 0.2873, 0.4684], ["O", "2i", 0.2559, 0.0246, 0.2342], ["O", "2i", 0.3317, 0.5356, 0.9226], ["O", "2i", 0.3561, 0.7624, 0.5043], ["O", "2i", 0.441, 0.3761, 0.2754], ["O", "2i", 0.4687, 0.2703, 0.7716]], "relaxed_in": "r²SCAN+U (U = 1.7 eV on Mn, 2.5 eV on Fe and 1 eV on V)", "before_relaxation": {"source": "a calculated one from the Materials Project", "space_group": "P-1", "cell": {"a": 6.788, "b": 8.31, "c": 10.011, "alpha": 105.88, "beta": 105.48, "gamma": 102.77}, "sites": [["Mn", "1a", 0, 0, 0], ["Mn", "2i", 0.2834, 0.7958, 0.297], ["Fe", "2i", 0.043, 0.7064, 0.5183], ["Fe", "2i", 0.377, 0.4536, 0.1045], ["V", "2i", 0.1093, 0.5983, 0.8341], ["V", "2i", 0.2187, 0.158, 0.7662], ["V", "2i", 0.4004, 0.2349, 0.3682], ["O", "2i", 0.0139, 0.2176, 0.6589], ["O", "2i", 0.0761, 0.5542, 0.6439], ["O", "2i", 0.1264, 0.5226, 0.1506], ["O", "2i", 0.1388, 0.8107, 0.9165], ["O", "2i", 0.1788, 0.9409, 0.6818], ["O", "2i", 0.2103, 0.2033, 0.949], ["O", "2i", 0.2381, 0.2954, 0.4653], ["O", "2i", 0.2654, 0.0196, 0.2439], ["O", "2i", 0.3347, 0.54, 0.9261], ["O", "2i", 0.3494, 0.7497, 0.5029], ["O", "2i", 0.4365, 0.3642, 0.262], ["O", "2i", 0.4705, 0.2762, 0.7704]]}}, "notes_on_the_results": {"notes": ["Through its 6 O, Mn1 shares corners with 2 Mn (Mn–O–Mn 123°), 2 Fe and 6 V. Through its 5 O, Mn2 shares edges with 2 Fe, and corners with 1 Mn (Mn–O–Mn 123°) and 5 V. Through its 6 O, Fe1 shares edges with 1 Mn and 1 Fe, and corners with 6 V. Through its 6 O, Fe2 shares edges with 1 Mn and 1 Fe, and corners with 1 Mn and 6 V. Through its 4 O, V1 shares corners with 2 Mn and 5 Fe. Through its 4 O, V2 shares corners with 3 Mn and 4 Fe. Through its 4 O, V3 shares corners with 3 Mn and 3 Fe.", "The relaxed crystal is itself among the listed phases, one from the Materials Project, and the Materials Project or the COD lists a sample in its space group.", "Occupations of the d shells' natural orbitals, out of 1 for each spin, with U = 2.5 eV on Fe and 1.7 eV on Mn and 1 eV on V: Mn1, majority 1.00, 0.99 × 2, 0.98, 0.95 and minority 0.10, 0.07, 0.03, 0.02 × 2; Mn2, majority 0.99 × 2, 0.98 × 2, 0.97 and minority 0.10, 0.06, 0.05, 0.03 × 2; Fe1, majority 0.99 × 4, 0.98 and minority 0.24, 0.23, 0.10, 0.09, 0.08; Fe2, majority 0.99 × 4, 0.98 and minority 0.24 × 2, 0.11, 0.09, 0.08. Other sites are left out."]}, "run_times": {"relaxation_and_ground_state": ["The learned potential PET-OMat, first guess at the structure, which DFT may not use (37 atoms): 13 s on 4 vCPUs (Intel Xeon).", "r²SCAN+U single point, 64 runs (spin-polarised): from 12 s (37 atoms, 36 k-points, light settings) to 1.7 min (37 atoms, 96 k-points) on 16 vCPUs, summing to 34 min.", "r²SCAN+U relaxation, 5 runs (spin-polarised): from 35 s (37 atoms, 24 k-points, 6 steps) to 1.9 min (37 atoms, 36 k-points, 5 steps) on 16 vCPUs, summing to 5.6 min.", "r²SCAN+U single point with band energies, 2 runs (74 atoms, 48 k-points, spin-polarised): 1.8 min (bands at 29 k-points) and 6.0 min (bands at 76 k-points) on 16 vCPUs.", "Together these used 13 vCPU-hours."]}}